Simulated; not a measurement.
{"formula": "TaMoSi", "space_group": "P-62m", "property": "orbital make-up of the electronic states", "method": {"name": "r²SCAN, with Löwdin's projections of the states", "program": "our DFT code", "known_error": "In our tests on 61 crystals, our DFT code and VASP agreed within 0.05 eV on a centre and 1 point on a share nine times in ten, but another choice of orbitals often changes a share by 10 to 60% of itself, and typically moves a centre by 0.1 eV, or by 0.3 for an early metal's d and 0.7 for a metal's p."}, "notes": ["Our DFT code projects the states on free atoms' orbitals, made orthogonal by Löwdin's method, and our own script averages over energy, so counts and shares are approximate.", "A shell's centre is the mean energy of the middle 80% of its filled states, over all its element's atoms, and its marks are the means around their 10% and 90% points. Its count includes its share of the bonds, so a formally empty shell has one too.", "Energies are from the Fermi level, and states are counted down to −17 eV. A shell may have gaps between its marks, so its centre is a mean and needn't be a level. Weight in a distant band can pull a mark far out, and the centre too.", "Densities of states are of both spins, and are converged to about 5%, except beside narrow peaks and in dips. Those at the Fermi level are averaged over about 0.1 eV, so beside a steep edge they take in its tail.", "The rest of the states lies in shells that aren't named, such as most elements' outer s, or in no orbital, as between the atoms. Most metals' empty p shells aren't projected on, so their neighbours' counts and shares take in part of that weight.", "These states are calculated without spin–orbit coupling, which would split Ta 5d."], "structure": {"cell": {"a": 6.912, "c": 3.314}, "sites": [["Ta", "3f", 0.402, 0, 0], ["Mo", "3g", 0.7407, 0, 0.5], ["Si", "1a", 0, 0, 0], ["Si", "2d", "1/3", "2/3", 0.5]], "relaxed_in": "r²SCAN", "starting_structure": "a calculated one from the Open Quantum Materials Database"}, "values": {"filled_shells": {"Ta 5d": {"electrons_per_atom": 4.0, "centre_eV": -2.76, "lower_mark_eV": -6.2, "upper_mark_eV": -0.8}, "Mo 4d": {"electrons_per_atom": 5.5, "centre_eV": -2.41, "lower_mark_eV": -5.6, "upper_mark_eV": -0.5}, "Si 3p": {"electrons_per_atom": 2.8, "centre_eV": -3.94, "lower_mark_eV": -6.1, "upper_mark_eV": -1.6}}, "states_at_the_fermi_level_per_eV_per_atom": 0.31, "mean_states_per_eV_per_atom_in_ranges_from_the_fermi_level": {"−1.5 to 0 eV": 0.65, "−0.3 to 0 eV": 0.41, "0 to 0.3 eV": 0.27, "0 to 1.5 eV": 0.39}, "shares_at_the_fermi_level_percent": {"Mo 4d": 61, "Ta 5d": 25, "Si 3p": 8, "the rest": 6}, "states_at_the_fermi_level_per_eV_per_atom_of_its_element": {"Ta 5d": 0.23, "Mo 4d": 0.56, "Si 3p": 0.072}}, "ground_state": {"method": "r²SCAN", "program": "our DFT code", "energy_above_hull_meV_per_atom": 0, "magnetic_order": "none"}, "notes_on_the_results": {"notes": ["Within 1.5 eV of the Fermi level the density of states, per eV and atom and averaged over about 0.1 eV, is highest (1.04) at −0.60 eV. It stays above half of that from −1.18 to −0.33 eV. Within 1.5 eV of the Fermi level it is lowest (0.17) at +0.45 eV."]}, "run_times": {"this_property": ["Our DFT code, r²SCAN single point with density of states (9 atoms, 396 k-points, 2,420-point k-mesh for the density of states): 66 s on 4 vCPUs (AMD EPYC)."]}}